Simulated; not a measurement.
{"material": "AuSb₂ on AlGaAs₂(110)", "family": "metallic compounds on III–V and II–VI semiconductors", "design": {"semiconductor": "AlGaAs2", "face": "(110)", "contact": "AuSb2"}, "name": "AuSb₂ on AlGaAs₂(110)", "semiconductor": "AlGaAs2", "semiconductor_face": "(110)", "contact": "AuSb2", "contact_structure": "relaxed from COD 9016730", "contact_space_group": "Pa-3", "spin": "none, so any magnetic order is left out", "terminating_element": null, "segregated_element": null, "method": "Periodic cells of alternating semiconductor and contact, each with two interfaces and its own orientation of the contact, which takes the strain. The learned potential PET-MAD chose each cell's endings and arrangement. Our DFT code then relaxed all but the semiconductor's middle in r²SCAN (with that build's own PAW datasets, at 480 eV). That build's own runs of the bulk crystals set its energies and levels against tables of the crystals' lattices, energies of formation and HSE06 band edges. Those tables and the comparison with measurements were made beforehand, with older builds of our DFT code. A barrier joins r²SCAN's Fermi level to the bulk's HSE06 band edges through the electrostatic potential in that middle, with spin–orbit coupling in the valence edge. It and the interface energy are means of the cell's two interfaces. The interface energy is against the bulk semiconductor and the strained contact, whose strain energy is the learned potential's, at the chemical potentials given, which are in the middle of any range that is left free, and against the pure element for any added atoms. That with no reservoir has each cell at the potentials that favour it least, of those that the two crystals allow with the difference between the two mixed elements held as given. A relaxation has settled once its forces are under 0.12 eV/Å and the next step promises under 0.03 eV, or once they are under 0.35 eV/Å and two steps have gained under 0.03 eV.", "check_against_measurements": {"summary": "This method failed its comparison with measurements on such contacts. Against 47 published barriers of cleanly laid contacts on III–V crystals, nearly all pure metals and two on an antimony-covered face, it was 0.30 eV off (root mean square), and 0.19 eV too low on average. The difference between two contacts on one crystal was 0.22 eV off, which is worse than the 0.17 eV of predicting none, though the difference between two semiconductors under one metal did beat that. These compounds, the ordered alloys and interface energies are unchecked. So these values are this method's, and aren't known to be a real contact's.", "properties": {}}, "notes": ["with one cell, the barrier is that of the arrangement found, and another search could give a different one", "arsenic's chemical potential is against its layers as r²SCAN relaxed them, which lie much further apart than in grey arsenic", "every interface is clean and at 0 K; the search lets the outer 3 to 4 Å of each crystal mix, which for a reactive metal can take up most or all of the contact, as that may be only 11 Å thick", "the search is short and can miss the lowest arrangement, and the barriers have no image lowering or band bending", "the k-mesh is shifted to leave out the zone's centre, so states at a band's very edge aren't sampled; a negative barrier means that the Fermi level lies in the band, and its size is rough", "VASP supplied the band edges' small steps from the k-mesh to the true extrema, and the spin–orbit shift", "the two mixed elements' chemical potentials differ as the energies of formation of AlAs and GaAs do, or as nearly as the contact allows", "AlGaAs₂ is an ordered crystal, which stands for the alloy with equal parts", "a parent compound's calculated gap is 0.2 to 0.4 eV too narrow, so this crystal's is probably narrower than the real alloy's"], "electron_barrier_eV": 0.96, "hole_barrier_eV": 0.78, "hse06_band_gap_eV": 1.74, "interface_energy_J_per_m2": 0.77, "interface_energy_with_no_reservoir_J_per_m2": 0.77, "values_are": "means over the cells", "cells_without_a_result": 0, "barrier_standard_error_eV": 0.14, "barrier_standard_error_is": "from the 0.14 eV by which such a contact's cells usually scatter", "chemical_potentials_against_the_elements_eV": {"Al": -0.79, "Ga": -0.45, "As": -0.45, "Au": -0.09, "Sb": -0.04}, "cells": [{"contact_face": "(110)", "contact_strains_percent": [3.2, 3.0], "area_angstrom2": 68.3, "formula": "Al21As45Au14Ga24Sb28", "electron_barrier_eV": 0.96, "hole_barrier_eV": 0.78, "interface_energy_J_per_m2": 0.77, "k_mesh": [4, 4, 1], "largest_force_eV_per_angstrom": 0.063, "relaxation_settled": true, "thickest_mixed_layer_angstrom": 0.0, "contact_atoms": 42, "contact_atoms_over_3.6_angstrom_from_the_semiconductors": 32, "structure_from_the_learned_potential": {"lattice_angstrom": [[4.015, 5.667, 0.0], [-8.029, 5.667, 0.0], [-2.284, -1.717, 46.807]], "species": ["Sb", "Sb", "Sb", "Au", "Au", "Sb", "Sb", "Sb", "Ga", "As", "As", "As", "Ga", "Ga", "Al", "As", "Al", "Al", "As", "As", "As", "As", "As", "Ga", "Ga", "Ga", "Al", "Al", "Al", "As", "As", "As", "Ga", "As", "Ga", "As", "Ga", "As", "Al", "Al", "Al", "As", "As", "As", "Ga", "As", "Ga", "As", "Ga", "As", "Al", "Al", "Al", "As", "As", "As", "Ga", "As", "Ga", "As", "Ga", "As", "Al", "Al", "Al", "As", "As", "As", "Ga", "As", "Ga", "As", "Ga", "As", "As", "As", "As", "Al", "Al", "Al", "Ga", "Ga", "Ga", "As", "As", "As", "As", "As", "Al", "Al", "Al", "As", "Ga", "Ga", "As", "As", "As", "Ga", "Au", "Sb", "Au", "Sb", "Sb", "Sb", "Au", "Au", "Sb", "Sb", "Sb", "Sb", "Au", "Au", "Sb", "Sb", "Sb", "Sb", "Sb", "Sb", "Au", "Au", "Sb", "Sb", "Au", "Au", "Sb", "Sb", "Sb", "Sb", "Sb", "Sb", "Au", "Au"], "cartesian_positions_angstrom": [[3.819, 5.686, -18.113], [-4.662, 6.853, -17.97], [-0.912, 6.27, -17.493], [-3.31, 4.761, -16.69], [1.177, 2.284, -16.67], [-1.539, 8.775, -16.11], [-4.353, 9.592, -15.934], [-1.084, 3.473, -15.626], [-4.003, 5.719, -14.363], [-6.129, 7.046, -14.275], [-1.974, 7.177, -13.985], [1.987, 7.039, -14.047], [-0.118, 5.563, -14.013], [-4.052, 11.288, -13.887], [-6.046, 8.414, -12.155], [-3.97, 4.342, -12.2], [-2.04, 2.817, -12.044], [-1.943, 8.593, -11.987], [0.011, 4.203, -11.983], [-4.046, 9.836, -11.952], [-6.035, 7.063, -10.093], [-1.967, 7.102, -10.042], [1.998, 7.097, -10.021], [-3.992, 5.69, -10.109], [0.02, 5.652, -9.992], [-4.038, 11.319, -9.995], [-6.021, 8.473, -8.056], [-1.994, 8.506, -8.027], [-2.02, 2.842, -8.02], [-4.012, 4.27, -8.068], [0.004, 4.223, -8.007], [-4.019, 9.892, -8.007], [-4.015, 5.667, -6.022], [-2.007, 7.089, -6.022], [4.015, 5.667, -6.022], [-6.022, 7.089, -6.022], [-0.0, 5.667, -6.022], [-2.007, 1.422, -6.022], [-2.007, 8.5, -4.015], [2.007, 2.833, -4.015], [-2.007, 2.833, -4.015], [-4.015, 4.245, -4.015], [-4.015, 9.911, -4.015], [-0.0, 4.245, -4.015], [-4.015, 5.667, -2.007], [-2.007, 7.089, -2.007], [4.015, 5.667, -2.007], [-6.022, 7.089, -2.007], [-0.0, 5.667, -2.007], [-2.007, 1.422, -2.007], [-2.007, 8.5, -0.0], [-6.022, 8.5, -0.0], [-2.007, 2.833, -0.0], [-4.015, 4.245, 0.0], [-4.015, 9.911, 0.0], [-0.0, 4.245, 0.0], [-4.015, 5.667, 2.007], [-2.007, 7.089, 2.007], [4.015, 5.667, 2.007], [-6.022, 7.089, 2.007], [-0.0, 5.667, 2.007], [-2.007, 1.422, 2.007], [-2.007, 8.5, 4.015], [-6.022, 8.5, 4.015], [-2.007, 2.833, 4.015], [-4.015, 4.245, 4.015], [-4.015, 9.911, 4.015], [-0.0, 4.245, 4.015], [-4.015, 5.667, 6.022], [-2.007, 7.089, 6.022], [4.015, 5.667, 6.022], [-6.022, 7.089, 6.022], [-0.0, 5.667, 6.022], [-2.007, 1.422, 6.022], [-4.022, 9.892, 8.013], [-0.002, 4.234, 8.015], [-4.016, 4.259, 8.066], [-2.018, 2.838, 8.025], [-6.028, 8.485, 8.032], [-2.001, 8.5, 8.035], [-0.009, 5.675, 9.992], [-4.04, 11.318, 9.999], [-3.996, 5.667, 10.106], [1.998, 7.09, 10.034], [-6.036, 7.056, 10.043], [-2.001, 7.114, 10.064], [-4.036, 9.834, 11.984], [-0.021, 4.239, 11.986], [-6.065, 8.506, 12.009], [-2.018, 2.842, 12.044], [-1.963, 8.51, 12.094], [-3.993, 4.288, 12.178], [3.812, 5.844, 13.688], [-0.047, 5.8, 13.837], [-6.039, 6.946, 13.933], [-2.003, 7.207, 14.147], [1.898, 7.266, 14.168], [-3.918, 5.646, 14.299], [-1.356, 8.625, 16.146], [0.396, 4.616, 16.221], [2.861, 5.866, 16.314], [1.047, 1.862, 16.308], [-3.87, 5.012, 16.961], [-3.764, 9.353, 17.164], [-5.226, 7.204, 18.342], [-1.311, 4.454, 18.374], [-0.777, 7.219, 18.414], [-1.922, 1.691, 18.508], [-6.826, 5.085, 19.489], [1.24, 3.673, 19.612], [2.725, 5.818, 20.719], [-1.322, 8.678, 20.72], [-3.755, 7.198, 20.665], [-2.87, 4.452, 20.667], [0.179, 6.568, 21.878], [0.169, 2.275, 21.903], [-4.76, 10.013, 23.009], [-5.88, 4.41, 23.061], [-5.277, 7.207, 22.98], [-1.362, 4.448, 22.987], [-2.855, 2.31, 24.202], [-2.807, 6.518, 24.269], [-1.364, 8.616, 25.4], [2.666, 5.842, 25.319], [0.25, 4.417, 25.234], [-7.012, 7.304, 25.149], [-3.945, 9.344, 26.57], [-4.092, 5.161, 26.576], [-0.767, 7.267, 27.774], [-1.807, 1.764, 27.717], [-1.058, 4.488, 27.62], [-5.539, 7.269, 27.515]]}, "structure_relaxed_in_r2scan": {"lattice_angstrom": [[4.015, 5.667, 0.0], [-8.029, 5.667, 0.0], [-2.272, -1.752, 46.827]], "species": ["Sb", "Sb", "Sb", "Au", "Au", "Sb", "Sb", "Sb", "Ga", "As", "As", "As", "Ga", "Ga", "Al", "As", "Al", "Al", "As", "As", "As", "As", "As", "Ga", "Ga", "Ga", "Al", "Al", "Al", "As", "As", "As", "Ga", "As", "Ga", "As", "Ga", "As", "Al", "Al", "Al", "As", "As", "As", "Ga", "As", "Ga", "As", "Ga", "As", "Al", "Al", "Al", "As", "As", "As", "Ga", "As", "Ga", "As", "Ga", "As", "Al", "Al", "Al", "As", "As", "As", "Ga", "As", "Ga", "As", "Ga", "As", "As", "As", "As", "Al", "Al", "Al", "Ga", "Ga", "Ga", "As", "As", "As", "As", "As", "Al", "Al", "Al", "As", "Ga", "Ga", "As", "As", "As", "Ga", "Au", "Sb", "Au", "Sb", "Sb", "Sb", "Au", "Au", "Sb", "Sb", "Sb", "Sb", "Au", "Au", "Sb", "Sb", "Sb", "Sb", "Sb", "Sb", "Au", "Au", "Sb", "Sb", "Au", "Au", "Sb", "Sb", "Sb", "Sb", "Sb", "Sb", "Au", "Au"], "cartesian_positions_angstrom": [[3.792, 5.67, -18.107], [-4.683, 6.865, -17.971], [-0.906, 6.284, -17.478], [-3.351, 4.771, -16.708], [1.167, 2.293, -16.671], [-1.545, 8.791, -16.025], [-4.339, 9.592, -15.928], [-1.075, 3.517, -15.658], [-4.022, 5.72, -14.369], [-6.129, 7.07, -14.256], [-1.986, 7.141, -13.96], [1.986, 7.043, -14.084], [-0.103, 5.559, -14.025], [-4.041, 11.307, -13.888], [-6.046, 8.423, -12.145], [-3.972, 4.34, -12.19], [-2.042, 2.802, -12.06], [-1.946, 8.582, -11.982], [0.004, 4.207, -11.977], [-4.041, 9.85, -11.951], [-6.03, 7.064, -10.083], [-1.974, 7.096, -10.03], [2.001, 7.089, -10.024], [-3.996, 5.681, -10.11], [0.014, 5.65, -9.997], [-4.03, 11.32, -10.0], [-6.019, 8.477, -8.055], [-1.993, 8.507, -8.026], [-2.018, 2.838, -8.026], [-4.009, 4.272, -8.062], [0.006, 4.23, -8.006], [-4.017, 9.9, -8.007], [-4.015, 5.667, -6.022], [-2.007, 7.089, -6.022], [4.015, 5.667, -6.022], [-6.022, 7.089, -6.022], [0.0, 5.667, -6.022], [-2.007, 1.422, -6.022], [-2.007, 8.5, -4.015], [2.007, 2.833, -4.015], [-2.007, 2.833, -4.015], [-4.015, 4.245, -4.015], [-4.015, 9.911, -4.015], [0.0, 4.245, -4.015], [-4.015, 5.667, -2.007], [-2.007, 7.089, -2.007], [4.015, 5.667, -2.007], [-6.022, 7.089, -2.007], [0.0, 5.667, -2.007], [-2.007, 1.422, -2.007], [-2.007, 8.5, 0.0], [-6.022, 8.5, 0.0], [-2.007, 2.833, 0.0], [-4.015, 4.245, 0.0], [-4.015, 9.911, 0.0], [0.0, 4.245, 0.0], [-4.015, 5.667, 2.007], [-2.007, 7.089, 2.007], [4.015, 5.667, 2.007], [-6.022, 7.089, 2.007], [0.0, 5.667, 2.007], [-2.007, 1.422, 2.007], [-2.007, 8.5, 4.015], [-6.022, 8.5, 4.015], [-2.007, 2.833, 4.015], [-4.015, 4.245, 4.015], [-4.015, 9.911, 4.015], [0.0, 4.245, 4.015], [-4.015, 5.667, 6.022], [-2.007, 7.089, 6.022], [4.015, 5.667, 6.022], [-6.022, 7.089, 6.022], [0.0, 5.667, 6.022], [-2.007, 1.422, 6.022], [-4.023, 9.897, 8.013], [-0.004, 4.24, 8.015], [-4.016, 4.262, 8.061], [-2.018, 2.836, 8.027], [-6.03, 8.484, 8.037], [-2.003, 8.498, 8.038], [-0.012, 5.673, 10.001], [-4.041, 11.313, 10.009], [-4.002, 5.659, 10.109], [1.997, 7.086, 10.031], [-6.036, 7.051, 10.043], [-2.006, 7.107, 10.062], [-4.045, 9.827, 11.983], [-0.018, 4.238, 11.985], [-6.071, 8.492, 12.019], [-2.005, 2.828, 12.044], [-1.97, 8.496, 12.102], [-3.994, 4.272, 12.165], [3.787, 5.809, 13.721], [-0.039, 5.784, 13.867], [-6.062, 6.926, 13.926], [-2.022, 7.156, 14.131], [1.886, 7.284, 14.175], [-3.958, 5.617, 14.306], [-1.323, 8.677, 16.018], [0.379, 4.594, 16.247], [2.856, 5.834, 16.278], [1.036, 1.842, 16.312], [-3.88, 5.024, 16.965], [-3.726, 9.372, 17.168], [-5.25, 7.23, 18.349], [-1.291, 4.462, 18.418], [-0.785, 7.253, 18.374], [-1.949, 1.695, 18.479], [-6.812, 5.1, 19.5], [1.248, 3.71, 19.643], [2.736, 5.852, 20.713], [-1.282, 8.69, 20.709], [-3.75, 7.237, 20.666], [-2.855, 4.513, 20.673], [0.199, 6.565, 21.882], [0.175, 2.3, 21.894], [-4.738, 10.046, 22.999], [-5.874, 4.435, 23.059], [-5.277, 7.227, 22.992], [-1.344, 4.458, 23.004], [-2.88, 2.328, 24.178], [-2.821, 6.508, 24.291], [-1.38, 8.621, 25.412], [2.657, 5.878, 25.292], [0.267, 4.406, 25.243], [-7.005, 7.301, 25.178], [-3.951, 9.377, 26.585], [-4.07, 5.147, 26.589], [-0.737, 7.277, 27.761], [-1.8, 1.735, 27.721], [-1.111, 4.51, 27.591], [-5.52, 7.262, 27.517]]}}], "run_times": ["structure search with the learned potential PET-MAD (132 atoms): 420 s on 16 vCPUs (Intel Xeon).", "r²SCAN relaxation of a contact's cell in our DFT code (132 atoms): 107 s on 16 vCPUs (AMD EPYC).", "r²SCAN single point of a contact's cell in our DFT code (132 atoms): 84 s on 32 vCPUs (AMD EPYC).", "r²SCAN single point of the bulk semiconductor in our DFT code (4 atoms): 3 s on 16 vCPUs (AMD EPYC).", "r²SCAN single points of the bulk references in our DFT code, 6 runs (1 to 12 atoms): 4 to 17 s each on 8 vCPUs (AMD EPYC, Intel Xeon).", "r²SCAN single points of the bulk references in our DFT code (1 atoms): 5 s on 16 vCPUs (AMD EPYC)."]}